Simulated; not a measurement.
{"formula": "(NH3OH)C3H2O2N9", "space_group": "P1", "property": "effective masses", "method": {"name": "r²SCAN+rVV10 without spin–orbit coupling or phonons, as the bare bands' conductivity masses, averaged over each edge's carriers at 300 K", "program": "The DFT code and BoltzTraP2 26.3.1", "known_error": "We have no test on crystals of molecules or on bands as narrow as its electrons', whose masses depend strongly on the functional, and whose real carriers often hop as small polarons."}, "notes": ["A carrier's mass is the harmonic mean over directions.", "The distance to the next band is the least at one k-point, among the states within 0.1 eV of the edge.", "A density-of-states mass gives the effective density of states at 300 K, and can lie under the conductivity mass where a band isn't parabolic.", "Coordinates of k are in the reciprocal axes of the conventional cell."], "caution": "The crystal's structure or ground state is in some doubt; see the notes after the results.", "structure": {"cell": {"a": 3.946, "b": 6.889, "c": 7.733, "alpha": 78.14, "beta": 78.09, "gamma": 80.63}, "sites": [["C", "1a", 0, 0, 0], ["C", "1a", 0.125, 0.4405, 0.6806], ["C", "1a", 0.7435, 0.3743, 0.9254], ["H", "1a", 0.3002, 0.7335, 0.9759], ["H", "1a", 0.5504, 0.0633, 0.5801], ["H", "1a", 0.6631, 0.9814, 0.3828], ["H", "1a", 0.8398, 0.8516, 0.5638], ["H", "1a", 0.9357, 0.2449, 0.4027], ["H", "1a", 0.9607, 0.7292, 0.1631], ["O", "1a", 0.0339, 0.1053, 0.4488], ["O", "1a", 0.3823, 0.7138, 0.4137], ["O", "1a", 0.8034, 0.4882, 0.3273], ["N", "1a", 0.0254, 0.2915, 0.8174], ["N", "1a", 0.0969, 0.8078, 0.052], ["N", "1a", 0.1686, 0.0986, 0.8484], ["N", "1a", 0.4095, 0.3938, 0.5588], ["N", "1a", 0.5246, 0.5387, 0.4323], ["N", "1a", 0.5912, 0.2672, 0.0787], ["N", "1a", 0.6672, 0.5664, 0.8575], ["N", "1a", 0.7181, 0.0835, 0.1182], ["N", "1a", 0.7508, 0.9935, 0.4971], ["N", "1a", 0.9019, 0.608, 0.7065]], "relaxed_in": "r²SCAN+rVV10", "starting_structure": "a measured one from the Crystallography Open Database"}, "values": {"electron_mass_mₑ": 8.9, "electron_masses_by_direction_mₑ": {"at 3° from a": 5.3, "at 17° from b": 10, "at 16° from the normal to the ab plane": 20}, "electron_density_of_states_mass_mₑ": 7.3, "effective_density_of_conduction_states_at_300_K_per_cm3": 5e+20, "conduction_bottom_at": "zone-boundary point k = (0, 0.5, 0.5)", "distance_to_the_next_conduction_band_eV": 1.52, "hole_mass_mₑ": 2.2, "hole_masses_by_direction_mₑ": {"at 20° from [11−1]": 1.3, "at 13° from a": 2.2, "at 16° from [1−1−1]": 6.0}, "hole_density_of_states_mass_mₑ": 2.4, "effective_density_of_valence_states_at_300_K_per_cm3": 9.3e+19, "valence_top_at": "zone-boundary point k = (0.5, 0.5, 0.5)", "distance_to_the_next_valence_band_eV": 0.88}, "ground_state": {"method": "r²SCAN+rVV10", "program": "dft", "energy_above_hull_meV_per_atom": 481, "magnetic_order": "none"}, "notes_on_the_results": {"notes": ["The remaining notes are on the crystal's structure and ground state.", "In our tests on crystals of molecules, so narrow a gap in r²SCAN+rVV10 was typically 25 to 40% narrower than HSE06's, which may itself be too narrow."]}, "run_times": {"this_property": ["r²SCAN+rVV10 single point with band energies, 5 runs (22 atoms, 54 k-points): from 12 s (bands at 146 k-points) to 18 s (bands at 320 k-points) on 16 vCPUs (AMD EPYC), summing to 75 s.", "BoltzTraP2, band interpolation and Boltzmann transport (22 atoms, 2 bands, 522 irreducible k-points): 9 s on 4 vCPUs (AMD EPYC).", "Together these used 21 vCPU-minutes."]}}